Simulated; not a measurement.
{"formula": "Sc3Au2Al3", "space_group": "P-62m", "property": "relaxed structure and formation energy", "method": {"name": "r²SCAN", "program": "our DFT code", "known_error": "On alloys and other crystals with few anions or none in our tests, it missed measured formation enthalpies by 0.05 eV per atom and volumes by 1.5% on average. Its competing phases and elements may have used any of our builds. Put on one zero, their energies agreed within 0.13 meV per atom in nine of ten, but about one magnetic run in fifty ended in another state."}, "notes": ["A learned potential took the relaxation's first steps, and DFT finished it. No distortion of lower symmetry was looked for, except any that an order of spins or orbitals brings, so the crystal may be unstable against one.", "The values with spin–orbit coupling rest on a further run, with no atom moved. All the others leave it out. In our tests on six compounds, our DFT code and VASP differed by 0.01 eV per atom on average in the coupling's effect on the formation energy.", "The hull is built from a list of measured and predicted phases of these elements, in the same method. Most of those were relaxed by a learned potential and then loosely by DFT, which in a few left the potential's cell as it was.", "In our tests the cohesive energies of 22 transition metals missed by 0.4 eV per atom on average, and a compound carries its elements' errors in proportion.", "The states at the Fermi level are averaged over about 0.1 eV.", "The formation energy is relative to hcp Sc (ferromagnetic in r²SCAN, unlike the real metal; the moments lower that metal by about 40 meV per Sc atom), fcc Au and fcc Al.", "Our list of phases has no other structure of this formula, so none was compared."], "structure": {"cell": {"a": 7.174, "c": 3.459}, "sites": [["Sc", "3f", 0.4048, 0, 0], ["Au", "2d", "1/3", "2/3", 0.5], ["Al", "3g", 0.7708, 0, 0.5]], "relaxed_in": "r²SCAN", "before_relaxation": {"source": "a calculated one from the Alexandria database", "space_group": "P-62m", "cell": {"a": 7.28, "c": 3.395}, "sites": [["Sc", "3f", 0.4013, 0, 0], ["Au", "2d", "1/3", "2/3", 0.5], ["Al", "3g", 0.7731, 0, 0.5]]}}, "values": {"formation_energy_eV_per_atom": -0.644, "energy_above_hull_meV_per_atom": 93, "cohesive_energy_eV_per_atom": 4.36, "band_gap_eV": 0.0, "states_at_fermi_level_per_eV_per_atom": 0.48, "unenhanced_sommerfeld_coefficient_mJ_per_K2_per_mol_of_atoms": 1.13, "density_g_per_cm3": 6.57, "volume_Å3_per_atom": 19.28, "magnetic_order": "none", "formation_energy_with_spin_orbit_eV_per_atom": -0.669, "band_gap_with_spin_orbit_eV": 0.0, "states_at_fermi_level_with_spin_orbit_per_eV_per_atom": 0.51, "dimensions_of_bonding": 3, "is_polar": false, "nearest_neighbours_Å": {"Sc–Au": 2.78, "Au–Al": 2.84}, "neighbours": {"Sc": "4 Au at 2.78 Å, 6 Al (4 at 3.06 and 2 at 3.14 Å) and 2 Sc at 3.46 Å", "Au": "6 Sc at 2.78 Å and 3 Al at 2.84 Å", "Al": "2 Au at 2.84 Å, 2 Al at 2.85 Å and 6 Sc (4 at 3.06 and 2 at 3.14 Å)"}, "shortest_distances_of_other_pairs_Å": {"Au–Au": 3.46}, "lowest_mixture_of_other_formulas": [{"formula": "ScAuAl", "space_group": "P-62c", "share_of_atoms": 0.625, "formation_energy_eV_per_atom": -0.824, "structure_is_from": "the Materials Project"}, {"formula": "ScAl2", "space_group": "Fd-3m", "share_of_atoms": 0.25, "formation_energy_eV_per_atom": -0.53, "structure_is_from": "the Materials Project"}, {"formula": "Sc2Au", "space_group": "Pnma", "share_of_atoms": 0.125, "formation_energy_eV_per_atom": -0.715, "structure_is_from": "the Materials Project"}], "energy_above_that_mixture_meV_per_atom": 93}, "notes_on_the_results": {"notes": ["No lower state came from starting with parallel spins."]}, "run_times": {"relaxation_and_ground_state": ["The learned potential PET-MAD, first guess at the structure, which DFT may not use (8 atoms): 12 s on 4 vCPUs (AMD EPYC).", "Our DFT code, r²SCAN single point, 5 runs (8 atoms): from 9 s (250 k-points, light settings) to 27 s (686 k-points) on 4 vCPUs (Intel Xeon), summing to 90 s.", "Our DFT code, r²SCAN relaxation (8 atoms, 297 k-points, 5 steps): 39 s on 4 vCPUs (Intel Xeon).", "Our DFT code, r²SCAN relaxation (8 atoms, 686 k-points, 5 steps): 6 s on 16 vCPUs (AMD EPYC).", "Our DFT code, r²SCAN single point with band energies (8 atoms, 396 k-points, bands at 140 k-points): 24 s on 4 vCPUs (Intel Xeon).", "Our DFT code, r²SCAN single point with density of states (8 atoms, 144 k-points, 1,152-point k-mesh for the density of states): 14 s on 4 vCPUs (Intel Xeon).", "Our DFT code, r²SCAN+SOC single point with density of states (8 atoms, 144 k-points, 1,152-point k-mesh for the density of states): 10 s on 16 vCPUs (AMD EPYC).", "Together these used 16 vCPU-minutes."]}}